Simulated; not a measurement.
{"formula": "C9H4Cl3IO", "space_group": "P-1", "property": "Bader charges", "method": {"name": "r²SCAN+rVV10, with Bader's analysis of the density", "program": "our DFT code", "known_error": "In our tests on over 100 crystals, our DFT code's and VASP's mean charges of an element differed by 0.01 e in the median, and by about 0.3 e at most, in perchlorates, where our DFT code's match a calculation with all the electrons."}, "notes": ["Sites are numbered by element in the order of the structure's list, and are given only where an element's atoms differ by 0.05 e or more.", "A Bader charge is not an oxidation state: in a salt it's usually smaller, and in an alloy it also counts how the atoms share the space.", "Our own script averages the atoms' charges, and gives any maximum of the density on a bond between two like atoms of a non-metal or metalloid to those atoms.", "The values leave out spin–orbit coupling.", "The remaining notes are on the crystal's structure and ground state.", "In a crystal of molecules, the gap in r²SCAN+rVV10 was typically 35 to 45% narrower than by G₀W₀ in our tests."], "values": {"mean_charges_e": {"C": 0.11, "H": 0.11, "O": -1.13, "I": 0.42, "Cl": -0.23}, "charges_of_unlike_sites_e": {"C1": 0.04, "C2": 0.11, "C3": 0.12, "C4": 0.07, "C5": 0.58, "C6": 0.53, "C7": 0.08, "C8": -0.2, "C9": -0.37}, "mean_basin_volumes_Å3": {"C": 10.3, "H": 5.5, "O": 13.0, "I": 42.3, "Cl": 29.6}}, "structure": {"cell": {"a": 4.153, "b": 10.293, "c": 13.052, "alpha": 107.63, "beta": 94.73, "gamma": 88.5}, "sites": [["C", "2i", 0.0041, 0.4173, 0.2301], ["C", "2i", 0.0432, 0.8131, 0.7627], ["C", "2i", 0.1005, 0.674, 0.72], ["C", "2i", 0.1099, 0.1392, 0.1422], ["C", "2i", 0.163, 0.3707, 0.136], ["C", "2i", 0.1999, 0.5952, 0.1198], ["C", "2i", 0.2082, 0.2299, 0.0917], ["C", "2i", 0.3787, 0.6674, 0.2203], ["C", "2i", 0.4742, 0.2739, 0.695], ["H", "2i", 0.0606, 0.3919, 0.8731], ["H", "2i", 0.0373, 0.4752, 0.7331], ["H", "2i", 0.1486, 0.031, 0.1071], ["H", "2i", 0.2633, 0.6331, 0.0546], ["O", "2i", 0.2774, 0.4519, 0.0829], ["I", "2i", 0.2424, 0.1877, 0.5526], ["Cl", "2i", 0.1603, 0.929, 0.7009], ["Cl", "2i", 0.2954, 0.6107, 0.6037], ["Cl", "2i", 0.3752, 0.1683, 0.969]], "relaxed_in": "r²SCAN+rVV10", "starting_structure": "a measured one from the Crystallography Open Database"}, "ground_state": {"method": "r²SCAN+rVV10", "program": "our DFT code", "energy_above_hull_meV_per_atom": 406, "magnetic_order": "none"}, "notes_on_the_results": {"notes": ["The basins leave out 2% of the cell, where the density is under 0.001 electrons per bohr³.", "The remaining notes are on the crystal's structure and ground state.", "Its volume ends 7% smaller than in the measured structure from which it began. The calculation leaves out thermal and zero-point expansion."]}, "run_times": {"this_property": ["Our DFT code, r²SCAN+rVV10 single point with Bader charges (36 atoms, 90 k-points): 30 s on 16 vCPUs (AMD EPYC)."]}}